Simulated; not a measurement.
{"formula": "MgF2", "space_group": "P4_2/mnm", "property": "the optical frequencies, with the atoms that move in each", "method": {"name": "lattice dynamics at Γ, starting from the crystal as relaxed in PBEsol", "program": "our DFT code", "run_in": "PBEsol", "as_run": ["Our DFT code calculated the vibrations at Γ by perturbation theory in PBEsol, for the relaxed crystal."], "in_general": "The harmonic frequencies at the zone centre of the primitive cell are calculated in the ground state's own method and magnetic order, for a metal or an insulator. They leave out the longitudinal shift, anharmonicity and the rest of the zone, so they can't show that a crystal is stable. Against 15 or more crystals' measurements, r²SCAN's and HSE06's highest frequency was typically 2 or 3% off, more if soft. Our DFT code gives the force constants, or VASP the forces on displaced atoms, from which our own scripts take them. The scripts impose the crystal's symmetry and the acoustic sum rule, and find the modes."}, "notes": ["Our DFT code calculated the vibrations at Γ by perturbation theory in PBEsol, for the relaxed crystal."], "values": {"lowest_optical_vibration_at_Γ_in_cm⁻¹": 84, "highest_vibration_at_Γ_without_the_longitudinal_shift_in_cm⁻¹": 500}, "structure": {"cell": {"a": 4.639, "c": 3.063}, "sites": [["Mg", "2a", 0, 0, 0], ["F", "4f", 0.3034, 0.3034, 0]], "relaxed_in": "PBEsol", "starting_structure": "a measured one from the Crystallography Open Database"}, "notes_on_the_results": {"notes": ["Optical vibrations at Γ in cm⁻¹, each with the element that has the largest share of its kinetic energy: 84 (100% F), 199 (55% Mg), 234 (×2, 72% F), 286 (100% F), 286 (×2, 100% F), 394 (61% Mg), 397 (100% F), 402 (×2, 96% Mg), 417 (55% F), 443 (×2, 64% F), 500 (100% F). In a polar crystal these are the transverse frequencies.", "Each element's frequency in cm⁻¹, if one of its atoms moved in every primitive cell, all in step, with the other atoms held, as a root mean square over sites and directions: Mg 337 and F 313. That leaves out the forces between an atom and its own copies, the nearest 3.1 Å away, so an atom that moved alone could be far faster. The root mean square of all the frequencies at Γ, with the three acoustic ones as zero, is 321 cm⁻¹."]}, "run_times": {"this_calculation": ["Our DFT code, PBEsol DFPT Γ-point phonons with their ground state (6 atoms, 128 k-points): 14 s on 4 vCPUs (Intel Xeon)."]}}